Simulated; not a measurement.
{"formula": "CoAsO4", "space_group": "I4_1md", "property": "phonon spectrum", "method": {"name": "harmonic phonons by finite displacements in r²SCAN+U", "program": "The DFT code for the forces and phonopy 4.13 for the interpolation, with our own scripts for the force constants and sums", "known_error": "In our tests of r²SCAN on insulators without moments, the highest optical frequency at Γ, without any longitudinal shift, was typically 1.3% from the measured one (91 crystals) and the entropy at 298 K 1.2% (62), with nine in ten within about 6 and 4%, but one soft polar mode was 30% too low."}, "notes": ["The force constants are from frozen waves at 7 distinct wavevectors, on a superlattice that is at least 11 Å across.", "The LO–TO splitting is from Born charges and ε∞ found by perturbation theory with r²SCAN+U.", "The sums over the modes are given whether or not the crystal survives to each temperature, and leave out anharmonicity and thermal expansion.", "An instability between the calculated wavevectors could be missed, as could a weak one to a uniform strain.", "The Debye temperature is that of a Debye spectrum with the same mean frequency, and can lie far from the usual one, which rests on the sound waves.", "The dispersion's lines are in the reciprocal axes of the conventional cell, and run from Γ up to the wave that doubles the primitive cell. A point with * is interpolated, which is least sure for the lowest branches, and can make a real mode imaginary. At ζ = 0 the longitudinal modes have their shift for that direction.", "Wavevectors q are in the reciprocal axes of the conventional cell.", "The remaining notes are on the crystal's structure and ground state.", "In a compound of low-spin Fe, Co or Ni without moments, the gap in r²SCAN+U can be too wide as well as too narrow."], "caution": "The crystal's structure or ground state is in some doubt; see the notes after the results.", "structure": {"cell": {"a": 6.149, "c": 5.677}, "sites": [["Co", "4a", 0, 0, 0], ["As", "4a", 0, 0, 0.4877], ["O", "8b", 0, 0.1908, 0.7369], ["O", "8b", 0, 0.1927, 0.2533]], "relaxed_in": "r²SCAN+U (U = 2.3 eV on Co)", "starting_structure": "a calculated one from the Alexandria database"}, "values": {"has_imaginary_modes": false, "highest_frequency_cm-1": 859, "optical_frequencies_at_gamma_cm-1": [124, 214, 214, 258, 258, 260, 307, 321, 329, 329, 356, 356, 375, 375, 438, 453, 457, 568, 572, 572, 619, 619, 631, 664, 672, 672, 675, 717, 717, 741, 798, 845, 859], "frequencies_at_zone_boundary_cm-1": {"q = (0, 0, 1)": [149, 149, 195, 195, 248, 248, 276, 276, 286, 286, 312, 312, 322, 322, 358, 358, 412, 412, 441, 441, 577, 577, 622, 622, 623, 623, 659, 659, 696, 696, 719, 719, 783, 783, 849, 849], "q = (1/2, 0, 1/2)": [151, 177, 195, 211, 234, 247, 254, 280, 286, 307, 308, 324, 342, 349, 359, 369, 372, 389, 392, 419, 560, 588, 611, 615, 645, 652, 672, 675, 692, 700, 717, 740, 781, 784, 836, 851], "q = (1/2, 1/2, 0)": [182, 182, 193, 193, 223, 223, 257, 257, 287, 287, 305, 305, 333, 333, 341, 341, 422, 422, 468, 468, 561, 561, 612, 612, 627, 627, 682, 682, 691, 691, 746, 746, 788, 788, 847, 847]}, "dispersion_cm-1": {"(ζ, 0, 0)": {"ζ = 0": [0, 0, 0, 124, 214, 227, 258, 260, 287, 307, 321, 329, 345, 356, 358, 375, 438, 439, 453, 457, 568, 572, 575, 619, 620, 631, 664, 672, 673, 675, 717, 741, 798, 818, 845, 859], "ζ = 1/2": [89, 134, 205, 211, 226, 230, 249, 258, 266, 293, 310, 323, 324, 336, 351, 370, 421, 422, 450, 466, 562, 574, 616, 620, 622, 631, 660, 665, 686, 704, 718, 741, 781, 802, 844, 854], "ζ = 1": [149, 149, 195, 195, 248, 248, 276, 276, 286, 286, 312, 312, 322, 322, 358, 358, 412, 412, 441, 441, 577, 577, 622, 622, 623, 623, 659, 659, 696, 696, 719, 719, 783, 783, 849, 849]}, "(ζ, ζ, 0)": {"ζ = 0": [0, 0, 0, 124, 214, 227, 258, 260, 287, 307, 321, 329, 345, 356, 358, 375, 438, 439, 453, 457, 568, 572, 575, 619, 620, 631, 664, 672, 673, 675, 717, 741, 798, 818, 845, 859], "ζ = 1/4*": [100, 119, 127, 180, 221, 239, 241, 256, 269, 309, 322, 330, 337, 341, 345, 361, 429, 431, 463, 463, 548, 574, 609, 616, 622, 631, 664, 677, 682, 684, 728, 740, 789, 811, 842, 857], "ζ = 1/2": [182, 182, 193, 193, 223, 223, 257, 257, 287, 287, 305, 305, 333, 333, 341, 341, 422, 422, 468, 468, 561, 561, 612, 612, 627, 627, 682, 682, 691, 691, 746, 746, 788, 788, 847, 847]}, "(0, 0, ζ)": {"ζ = 0": [0, 0, 0, 124, 214, 214, 258, 258, 260, 307, 321, 329, 329, 356, 356, 375, 375, 438, 457, 461, 572, 572, 606, 619, 619, 631, 672, 672, 675, 717, 717, 741, 767, 798, 846, 859], "ζ = 1/2": [145, 145, 207, 207, 222, 269, 271, 271, 295, 308, 308, 316, 327, 331, 331, 353, 388, 407, 407, 419, 588, 588, 611, 611, 627, 645, 672, 672, 679, 701, 701, 738, 764, 794, 850, 852], "ζ = 1": [149, 149, 195, 195, 248, 248, 276, 276, 286, 286, 312, 312, 322, 322, 358, 358, 412, 412, 441, 441, 577, 577, 622, 622, 623, 623, 659, 659, 696, 696, 719, 719, 783, 783, 849, 849]}}, "density_of_states": {"bin_width_cm-1": 50, "percent_of_modes": [0, 1, 2, 4, 10, 10, 13, 7, 7, 2, 0, 6, 10, 10, 7, 5, 4, 2]}, "mean_frequency_cm-1": 474, "mean_frequency_by_element_cm-1": {"Co": 361, "As": 305, "O": 544}, "debye_temperature_of_the_mean_frequency_K": 909, "widest_gap_cm-1": 80, "branch_groups": [{"branches": 20, "range_cm-1": [0, 468], "kinetic_energy_percent": {"O": 47, "As": 27, "Co": 26}}, {"branches": 12, "range_cm-1": [548, 748], "kinetic_energy_percent": {"O": 90}}, {"branches": 2, "range_cm-1": [761, 818], "kinetic_energy_percent": {"O": 94}}, {"branches": 2, "range_cm-1": [833, 859], "kinetic_energy_percent": {"O": 96}}], "zero_point_energy_meV_per_atom": 88.1, "vibrational_free_energy_meV_per_atom": {"50 K": 88, "100 K": 88, "200 K": 83, "298 K": 73, "600 K": 11, "1000 K": -124}, "vibrational_entropy_J_per_K_mol_atoms": {"50 K": 0.2, "100 K": 1.7, "200 K": 7.0, "298 K": 12.6, "600 K": 26.3, "1000 K": 38.1}, "isochoric_heat_capacity_J_per_K_mol_atoms": {"50 K": 0.7, "100 K": 4.3, "200 K": 11.5, "298 K": 16.3, "600 K": 22.1, "1000 K": 23.8}, "isochoric_specific_heat_at_298_K_J_per_g_K": 0.496, "mean_on_site_force_constant_N_per_m": {"Co": 532, "As": 510, "O": 319}, "rms_displacement_along_one_axis_at_298_K_Å": {"Co": 0.046, "As": 0.049, "O": 0.064}, "rms_displacement_along_one_axis_at_0_K_Å": {"Co": 0.031, "As": 0.03, "O": 0.049}, "rms_displacement_by_axis_at_298_K_Å": {"Co": {"c": 0.041, "perpendicular to c": 0.049}, "As": {"c": 0.042, "perpendicular to c": 0.052}, "O": {"c": 0.052, "perpendicular to c": 0.069}}}, "ground_state": {"method": "r²SCAN+U", "program": "dft", "energy_above_hull_meV_per_atom": 29, "magnetic_order": "none"}, "notes_on_the_results": {"notes": ["The optical frequencies at Γ are without the shift of the longitudinal modes, which takes none above the highest.", "The zone's boundary is listed only where a wave doubles the cell. The softest mode there has 69% of its kinetic energy on As, 16% on Co and 15% on O, and moves the atoms mostly perpendicular to c. As moves furthest.", "The remaining notes are on the crystal's structure and ground state.", "Learned potentials relaxed some other structures of this formula and put them higher, and DFT didn't calculate them, so one may still be lower."]}, "run_times": {"this_property": ["r²SCAN+U single point (12 atoms, 256 k-points): 13 s on 4 vCPUs (Intel Xeon).", "r²SCAN+U single point, 71 runs: from 9 s (12 atoms, 256 k-points) to 1.7 min (48 atoms, 64 k-points) on 16 vCPUs, summing to 43 min.", "r²SCAN+U DFPT permittivity and Born charges with their ground state (12 atoms, 144 k-points, further k-points of its own for the field's response): 18 s on 16 vCPUs (AMD EPYC).", "phonopy, phonon spectrum and thermal properties from given force constants (12 atoms): 3 s on 4 vCPUs (AMD EPYC).", "phonopy, phonon density of states from given force constants (12 atoms): 2 s on 4 vCPUs (AMD EPYC).", "phonopy, phonon dispersion from given force constants (12 atoms): 2 s on 4 vCPUs (AMD EPYC).", "Together these used 11 vCPU-hours."]}}